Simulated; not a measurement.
{"formula": "Cu11V6O26", "space_group": "P-1", "property": "phonon spectrum", "method": {"name": "harmonic phonons by finite displacements in r²SCAN", "program": "The DFT code for the forces and phonopy 4.13 for the interpolation, with our own scripts for the force constants and sums", "known_error": "In our tests of r²SCAN on magnetic insulators, mostly with a U, the highest optical frequency at Γ, without any longitudinal shift, was typically 1% from the measured one and at worst 35% (17 crystals), and the entropy, which lacks the spins' part, up to 22% too low (4)."}, "notes": ["The force constants are from frozen waves at 8 distinct wavevectors, on a superlattice that is at least 16 Å across.", "The LO–TO splitting is from Born charges and ε∞ found by perturbation theory with PBEsol+U, on the crystal as relaxed in PBEsol+U, with a U of 7 eV on Cu and 2.4 eV on V, so the longitudinal modes and the highest frequency are less sure than the rest.", "The optical frequencies at Γ are without the shift of the longitudinal modes.", "The sums over the modes are given whether or not the crystal survives to each temperature, and leave out anharmonicity, thermal expansion and the spins' part.", "An instability between the calculated wavevectors could be missed, as could a weak one to a uniform strain.", "The Debye temperature is that of a Debye spectrum with the same mean frequency, and can lie far from the usual one, which rests on the sound waves.", "The dispersion's lines are in the reciprocal axes of the conventional cell, and run from Γ up to the wave that doubles the primitive cell. A point with * is interpolated, which is least sure for the lowest branches, and can make a real mode imaginary. At ζ = 0 the longitudinal modes have their shift for that direction. Only the lowest and the highest modes are listed, and … stands for the rest.", "Wavevectors q are in the reciprocal axes of the conventional cell.", "The remaining notes are on the crystal's structure and ground state.", "r²SCAN can choose the wrong magnetic order, or give one to a crystal that really has none."], "caution": "The crystal's structure or ground state is in some doubt; see the notes after the results.", "values": {"has_imaginary_modes": false, "highest_frequency_cm-1": 990, "optical_frequencies_at_gamma_cm-1": [54, 58, 86, 97, 98, 102, 104, 112, 115, 116, 118, 119, 126, 132, 134, 134, 137, 139, 145, 145, 146, 151, 156, 159, 159, 169, 173, 174, 180, 181, 185, 190, 194, 196, 196, 199, 200, 206, 214, 219, 222, 224, 229, 233, 233, 239, 242, 244, 248, 252, 256, 258, 261, 271, 274, 280, 286, 288, 297, 301, 309, 311, 318, 320, 323, 330, 333, 338, 349, 354, 359, 361, 363, 365, 378, 381, 388, 390, 396, 401, 402, 407, 420, 426, 430, 436, 439, 443, 445, 447, 457, 460, 460, 467, 476, 485, 491, 496, 542, 544, 555, 556, 625, 630, 655, 663, 687, 689, 715, 734, 735, 751, 755, 757, 788, 790, 816, 826, 861, 868, 891, 897, 925, 928, 946, 949], "highest_longitudinal_frequency_at_gamma_cm-1": 990, "frequencies_at_zone_boundary_cm-1": {"q = (0, 1/2, 0)": [41, 50, 65, 69, 74, 75, 94, 94, 98, 103, 104, 105, 106, 115, 116, 121, 122, 129, 136, 139, 142, 146, 152, 158, 158, 160, 161, 162, 170, 171, 173, 178, 182, 188, 189, 190, 196, 199, 205, 206, 208, 212, 213, 217, 218, 225, 231, 232, 242, 243, 244, 246, 252, 256, 258, 261, 266, 280, 286, 286, 291, 297, 303, 308, 314, 321, 322, 325, 327, 332, 337, 346, 350, 356, 360, 372, 372, 376, 378, 388, 392, 399, 401, 406, 412, 417, 423, 425, 428, 437, 441, 447, 449, 456, 464, 468, 469, 480, 482, 494, 496, 542, 544, 556, 559, 630, 632, 659, 662, 696, 699, 729, 734, 747, 753, 754, 764, 786, 806, 815, 830, 865, 867, 891, 894, 925, 939, 947, 949], "q = (0, 0, 1/2)": [46, 60, 68, 69, 72, 77, 82, 92, 95, 100, 101, 106, 110, 119, 120, 123, 129, 133, 133, 136, 139, 139, 144, 147, 151, 156, 158, 163, 164, 168, 175, 178, 183, 184, 189, 190, 192, 192, 202, 203, 208, 216, 217, 224, 228, 230, 233, 240, 240, 243, 245, 248, 258, 260, 263, 267, 267, 274, 275, 288, 294, 300, 301, 306, 311, 315, 323, 329, 333, 338, 345, 345, 346, 353, 354, 359, 365, 369, 374, 388, 389, 400, 401, 415, 416, 422, 422, 426, 431, 441, 445, 449, 452, 454, 457, 461, 468, 482, 488, 493, 497, 534, 540, 555, 557, 626, 642, 658, 668, 693, 698, 711, 731, 734, 745, 769, 771, 788, 795, 816, 833, 861, 880, 892, 894, 924, 927, 965, 966], "q = (0, 1/2, 1/2)": [50, 60, 69, 75, 76, 82, 89, 93, 96, 96, 104, 109, 109, 111, 115, 123, 124, 126, 133, 138, 141, 143, 146, 150, 151, 155, 159, 161, 163, 171, 174, 178, 178, 179, 191, 194, 195, 198, 200, 206, 209, 212, 215, 222, 225, 229, 236, 236, 241, 245, 248, 252, 254, 254, 259, 262, 265, 274, 287, 293, 297, 297, 302, 307, 313, 315, 322, 326, 328, 335, 339, 347, 349, 351, 352, 361, 374, 376, 379, 389, 389, 396, 399, 404, 415, 416, 426, 431, 434, 436, 441, 449, 453, 454, 459, 462, 467, 478, 493, 495, 496, 537, 540, 555, 560, 627, 639, 662, 667, 674, 691, 727, 731, 738, 755, 758, 771, 777, 806, 814, 831, 866, 872, 891, 894, 923, 928, 962, 964], "q = (1/2, 0, 0)": [50, 54, 62, 64, 64, 71, 93, 96, 100, 103, 104, 105, 110, 118, 122, 128, 131, 132, 139, 141, 144, 146, 148, 150, 152, 157, 159, 163, 165, 169, 171, 175, 183, 184, 187, 191, 196, 196, 207, 207, 213, 214, 217, 224, 224, 230, 233, 234, 238, 238, 239, 245, 252, 254, 263, 263, 269, 278, 279, 284, 293, 299, 303, 308, 311, 316, 322, 323, 330, 331, 336, 340, 358, 359, 364, 370, 371, 377, 380, 387, 394, 395, 398, 403, 412, 419, 422, 428, 436, 438, 438, 451, 454, 457, 457, 468, 468, 476, 483, 493, 497, 543, 544, 556, 558, 630, 634, 652, 663, 690, 709, 724, 724, 743, 745, 760, 781, 787, 792, 822, 825, 861, 882, 896, 908, 927, 927, 948, 949], "q = (1/2, 1/2, 1/2)": [52, 60, 76, 79, 84, 86, 92, 93, 96, 98, 102, 102, 110, 113, 116, 117, 122, 124, 131, 137, 141, 145, 148, 152, 152, 157, 157, 165, 165, 167, 172, 175, 178, 187, 188, 195, 196, 199, 202, 203, 208, 215, 218, 222, 226, 228, 229, 235, 239, 241, 247, 249, 252, 259, 261, 264, 266, 276, 286, 290, 296, 300, 300, 308, 312, 317, 318, 320, 323, 335, 341, 348, 352, 354, 358, 366, 367, 378, 382, 385, 388, 395, 395, 410, 412, 422, 426, 427, 434, 440, 446, 447, 450, 457, 461, 462, 466, 480, 491, 497, 501, 538, 539, 557, 558, 630, 631, 654, 666, 678, 709, 718, 726, 741, 747, 755, 759, 776, 805, 827, 832, 867, 867, 893, 904, 923, 928, 954, 971], "q = (1/2, 1/2, 0)": [53, 62, 71, 79, 80, 83, 83, 90, 96, 100, 103, 105, 106, 108, 115, 117, 122, 126, 128, 132, 145, 148, 151, 152, 157, 161, 165, 166, 172, 177, 178, 180, 183, 186, 190, 194, 198, 203, 205, 206, 208, 210, 216, 217, 220, 227, 227, 230, 240, 241, 243, 243, 252, 257, 258, 261, 271, 281, 285, 286, 292, 293, 304, 308, 312, 313, 322, 323, 329, 330, 337, 343, 352, 358, 365, 369, 372, 372, 384, 385, 389, 398, 400, 408, 409, 422, 422, 428, 428, 431, 437, 452, 454, 458, 463, 467, 470, 481, 482, 494, 498, 542, 546, 555, 556, 628, 636, 656, 674, 679, 708, 731, 736, 740, 744, 754, 771, 784, 799, 818, 830, 868, 872, 893, 898, 927, 932, 948, 950], "q = (1/2, 0, 1/2)": [57, 58, 62, 73, 76, 84, 88, 89, 98, 98, 106, 106, 112, 113, 118, 118, 123, 126, 135, 136, 141, 142, 146, 148, 149, 154, 160, 163, 166, 169, 172, 181, 185, 188, 190, 193, 196, 198, 201, 202, 210, 211, 216, 222, 225, 228, 229, 232, 241, 244, 249, 251, 254, 258, 261, 264, 272, 272, 278, 286, 297, 301, 305, 307, 311, 314, 317, 327, 331, 335, 337, 339, 345, 349, 364, 365, 370, 376, 385, 386, 390, 397, 398, 409, 414, 418, 424, 430, 435, 436, 441, 447, 448, 457, 461, 465, 469, 481, 487, 496, 499, 535, 539, 555, 558, 625, 632, 657, 674, 684, 709, 712, 728, 734, 739, 757, 764, 785, 795, 825, 834, 861, 871, 893, 909, 924, 927, 955, 978]}, "dispersion_cm-1": {"(ζ, 0, 0)": {"ζ = 0": [0, 0, 0, 58, 58, 86, 97, 98, 104, 104, 112, 116, 117, 119, 123, 126, 133, "…", 914, 925, 928, 948, 949], "ζ = 1/4*": [29, 32, 55, 59, 61, 80, 89, 97, 102, 104, 106, 110, 116, 120, 125, "…", 911, 926, 928, 948, 949], "ζ = 1/2": [50, 54, 62, 64, 64, 71, 93, 96, 100, 103, 104, 105, 110, 118, 122, "…", 908, 927, 927, 948, 949]}, "(0, ζ, 0)": {"ζ = 0": [0, 0, 0, 58, 58, 86, 98, 98, 102, 104, 112, 116, 116, 119, 120, 126, 132, "…", 897, 925, 943, 948, 949], "ζ = 1/4*": [27, 34, 46, 60, 66, 85, 95, 96, 102, 104, 106, 107, 111, 117, 121, "…", 896, 925, 941, 947, 949], "ζ = 1/2": [41, 50, 65, 69, 74, 75, 94, 94, 98, 103, 104, 105, 106, 115, 116, 121, "…", 894, 925, 939, 947, 949]}, "(0, 0, ζ)": {"ζ = 0": [0, 0, 0, 54, 58, 86, 97, 98, 103, 104, 112, 115, 116, 118, 119, 126, 132, "…", 897, 925, 928, 949, 981], "ζ = 1/4*": [32, 37, 54, 59, 72, 87, 92, 95, 99, 102, 104, 106, 113, 114, 121, "…", 896, 924, 927, 955, 976], "ζ = 1/2": [46, 60, 68, 69, 72, 77, 82, 92, 95, 100, 101, 107, 110, 119, 120, "…", 894, 924, 927, 965, 966]}}, "density_of_states": {"bin_width_cm-1": 50, "percent_of_modes": [1, 6, 11, 11, 11, 8, 8, 8, 7, 7, 2, 2, 2, 3, 3, 3, 2, 3, 2, 1]}, "mean_frequency_cm-1": 369, "mean_frequency_by_element_cm-1": {"Cu": 194, "V": 399, "O": 435}, "debye_temperature_of_the_mean_frequency_K": 707, "widest_gap_cm-1": 57, "branch_groups": [{"branches": 101, "range_cm-1": [0, 501], "kinetic_energy_percent": {"O": 56, "Cu": 32, "V": 12}}, {"branches": 2, "range_cm-1": [534, 547], "kinetic_energy_percent": {"O": 87}}, {"branches": 2, "range_cm-1": [554, 568], "kinetic_energy_percent": {"O": 89}}, {"branches": 16, "range_cm-1": [625, 840], "kinetic_energy_percent": {"O": 76, "V": 24}}, {"branches": 4, "range_cm-1": [861, 915], "kinetic_energy_percent": {"O": 77, "V": 23}}, {"branches": 4, "range_cm-1": [923, 990], "kinetic_energy_percent": {"O": 80, "V": 20}}], "zero_point_energy_meV_per_atom": 68.6, "vibrational_free_energy_meV_per_atom": {"50 K": 68, "100 K": 67, "200 K": 57, "298 K": 40, "600 K": -47, "1000 K": -218}, "vibrational_entropy_J_per_K_mol_atoms": {"50 K": 1.3, "100 K": 5.1, "200 K": 13.1, "298 K": 20.0, "600 K": 34.8, "1000 K": 46.8}, "isochoric_heat_capacity_J_per_K_mol_atoms": {"50 K": 3.0, "100 K": 8.2, "200 K": 15.2, "298 K": 18.8, "600 K": 22.9, "1000 K": 24.2}, "isochoric_specific_heat_at_298_K_J_per_g_K": 0.57, "mean_on_site_force_constant_N_per_m": {"Cu": 190, "V": 705, "O": 230}, "rms_displacement_along_one_axis_at_298_K_Å": {"Cu": 0.092, "V": 0.072, "O": 0.093}, "rms_displacement_along_one_axis_at_0_K_Å": {"Cu": 0.044, "V": 0.038, "O": 0.059}, "rms_displacement_by_axis_at_298_K_Å": {"Cu": {"a": 0.103, "b": 0.095, "c": 0.071}, "V": {"a": 0.074, "b": 0.075, "c": 0.066}, "O": {"a": 0.097, "b": 0.097, "c": 0.083}}}, "structure": {"cell": {"a": 8.046, "b": 8.13, "c": 8.207, "alpha": 106.15, "beta": 107.29, "gamma": 90.99}, "sites": [["Cu", "1a", 0, 0, 0], ["Cu", "2i", 0.1327, 0.7889, 0.257], ["Cu", "2i", 0.1365, 0.3759, 0.1444], ["Cu", "2i", 0.2792, 0.5796, 0.5095], ["Cu", "2i", 0.2796, 0.1625, 0.8571], ["Cu", "2i", 0.4962, 0.295, 0.6623], ["V", "2i", 0.0776, 0.191, 0.4386], ["V", "2i", 0.267, 0.5884, 0.9361], ["V", "2i", 0.4327, 0.0946, 0.2455], ["O", "2i", 0.0251, 1.0041, 0.2495], ["O", "2i", 0.0901, 0.7869, 0.4778], ["O", "2i", 0.1109, 0.3687, 0.3704], ["O", "2i", 0.114, 0.7273, 0.9934], ["O", "2i", 0.1808, 0.38, 0.9272], ["O", "2i", 0.2405, 0.1223, 0.073], ["O", "2i", 0.2604, 0.1853, 0.6113], ["O", "2i", 0.2686, 0.5963, 0.2789], ["O", "2i", 0.2838, 0.5728, 0.7359], ["O", "2i", 0.3755, 0.946, 0.3248], ["O", "2i", 0.3925, 0.9595, 0.8196], ["O", "2i", 0.4681, 0.6657, 0.0885], ["O", "2i", 0.49, 0.29, 0.4232]], "relaxed_in": "r²SCAN", "starting_structure": "a measured one from the Crystallography Open Database"}, "ground_state": {"method": "r²SCAN", "program": "dft", "energy_above_hull_meV_per_atom": 10, "magnetic_order": "antiferromagnetic"}, "notes_on_the_results": {"notes": ["The zone's boundary is listed only where a wave doubles the cell. The softest mode there has 70% of its kinetic energy on Cu, 18% on O and 12% on V. Cu moves furthest.", "The forces are those of its calculated antiferromagnetic order at 0 K.", "The remaining notes are on the crystal's structure and ground state.", "In rougher runs, whose k-points may differ, another magnetic order lies only 1.9 meV per Cu above the one that is given, and has a gap in r²SCAN that is about 0.3 eV narrower.", "Without a U, the gap in r²SCAN of a compound with moments on an open d shell can be several times too narrow."]}, "run_times": {"this_property": ["r²SCAN single point, 595 runs (spin-polarised): from 75 s (86 atoms, 32 k-points) to 16 min (172 atoms, 16 k-points) on 16 vCPUs, summing to 49 h.", "PBEsol+U single point, 3 runs (86 atoms, spin-polarised): from 20 s (12 k-points) to 3.5 min (48 k-points) on 16 vCPUs (Intel Xeon), summing to 4.4 min.", "PBEsol+U search for the lowest filling of the orbitals (86 atoms, 4 k-points, spin-polarised, light settings): 1.9 min on 16 vCPUs (Intel Xeon).", "PBEsol+U relaxation (86 atoms, 12 k-points, spin-polarised, 8 steps): 52 s on 16 vCPUs (Intel Xeon).", "PBEsol+U single point with band energies, 2 runs (86 atoms, 48 k-points, spin-polarised): 3.5 min (bands at 76 k-points) and 3.8 min (bands at 61 k-points) on 16 vCPUs (Intel Xeon).", "PBEsol+U DFPT permittivity and Born charges with their ground state (86 atoms, 18 k-points, further k-points of its own for the field's response, spin-polarised): 7.1 min on 16 vCPUs (Intel Xeon).", "phonopy, phonon spectrum and thermal properties from given force constants (43 atoms): 19 s on 4 vCPUs (AMD EPYC).", "phonopy, phonon density of states from given force constants (43 atoms): 7 s on 4 vCPUs (AMD EPYC).", "phonopy, phonon dispersion from given force constants (43 atoms): 2 s on 4 vCPUs (AMD EPYC).", "Together these used 790 vCPU-hours."]}}